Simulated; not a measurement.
{"formula": "K2Zn(NH2)4", "space_group": "P2_1/c", "property": "spin–orbit splittings at the band edges", "method": {"name": "r²SCAN with spin–orbit coupling", "program": "dft", "known_error": "In our tests on 11 semiconductors with no atom heavier than tellurium, r²SCAN's split-off energies were typically 5% under the measured ones (in Carrier and Wei, arXiv:cond-mat/0403409), while its gaps are usually too narrow, and its spin splittings have had only one test against measurement (Sakano et al., arXiv:1205.3005)."}, "notes": ["The bands, and so the gap, were made self-consistent with spin–orbit coupling, with no atom moved.", "The crystal has an inversion, which with time reversal keeps every level twofold, so no band's spins are split.", "The remaining notes are on the crystal's structure and ground state.", "The gap in r²SCAN is typically 20 to 30% too narrow, by our tests."], "structure": {"cell": {"a": 7.395, "b": 6.81, "c": 13.212, "beta": 103.36}, "sites": [["K", "4e", 0.0917, 0.1391, 0.396], ["K", "4e", 0.4039, 0.6491, 0.0984], ["Zn", "4e", 0.1991, 0.2123, 0.1528], ["N", "4e", 0.0635, 0.7232, 0.4391], ["N", "4e", 0.2167, 0.0354, 0.7375], ["N", "4e", 0.2813, 0.5163, 0.7514], ["N", "4e", 0.3826, 0.2395, 0.0573], ["H", "4e", 0.0947, 0.5953, 0.4796], ["H", "4e", 0.1526, 0.7217, 0.3906], ["H", "4e", 0.2057, 0.643, 0.7422], ["H", "4e", 0.115, 0.018, 0.7774], ["H", "4e", 0.407, 0.5634, 0.742], ["H", "4e", 0.3817, 0.1051, 0.0226], ["H", "4e", 0.3344, 0.0158, 0.7944], ["H", "4e", 0.4884, 0.7451, 0.3938]], "relaxed_in": "r²SCAN", "starting_structure": "a calculated one from the Materials Project"}, "values": {"r²SCAN_gap_without_the_coupling_eV": 2.75, "r²SCAN_gap_with_the_coupling_eV": 2.75, "valence_top_at": "Γ", "conduction_bottom_at": "Γ", "valence_spin_splitting_meV": 0, "valence_spin_splitting_coefficient_α_eV_Å": 0, "conduction_spin_splitting_meV": 0, "conduction_spin_splitting_coefficient_α_eV_Å": 0}, "ground_state": {"method": "r²SCAN", "program": "dft", "energy_above_hull_meV_per_atom": 0, "magnetic_order": "none"}, "notes_on_the_results": {"notes": ["Without the coupling, neither edge is a threefold level that lies clear of the other bands, so no split-off energy is given."]}, "run_times": {"this_property": ["r²SCAN+SOC single point with band energies (60 atoms, 18 k-points, with a search for the band edges over many further k-points): 31 s on 16 vCPUs (AMD EPYC)."]}}